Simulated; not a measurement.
{"formula": "Al2GeO5", "space_group": "Pnnm", "property": "Seebeck coefficient against doping and temperature", "of": {"carriers": "electrons"}, "method": {"name": "Boltzmann equation at a constant relaxation time, on HSE06's bands with spin–orbit coupling, as our own script fitted them to its levels and r²SCAN's", "program": "The DFT code and BoltzTraP2 26.3.1", "known_error": "In our only tests with gaps over 1 eV in r²SCAN, on three oxides and TiCoSb, whose gaps reach 2.2 eV, it fell short of all 14 measured coefficients, typically by a third. Our checks add no k-points between the lines that a note describes, so a value can occasionally be off by several times what they show, above all where many bands cross near an edge, as in a supercell."}, "notes": ["Each mass is that of one parabolic band with as many electrons and the same conductivity or Seebeck coefficient.", "The values without an axis are for grains of all orientations side by side.", "While one sign of carrier conducts, the coefficient depends on how the relaxation time changes with energy, and not on its length. The second set of values has scattering in proportion to the density of states, which in doped crystals missed measurements by more, nearly always falling short, and sometimes had the wrong sign.", "The highest power factor is sought among the dopings of 10¹⁷ to 10²¹ per cm³ that give the coefficient the carriers' own sign, and leave the Fermi level within 0.5 eV of the gap.", "Doping only moves the Fermi level in the static crystal's bands, which is crude at 10²¹ per cm³. Phonon drag and polarons are left out, and whether the crystal can be so doped or so heated isn't calculated.", "The remaining notes are on the crystal's structure and ground state.", "The gap in r²SCAN is typically 20 to 30% too narrow, by our tests."], "caution": "The crystal's structure or ground state is in some doubt; see the notes after the results.", "structure": {"cell": {"a": 7.933, "b": 8.049, "c": 5.664}, "sites": [["Al", "4e", 0, 0, 0.2431], ["Al", "4g", 0.1287, 0.3621, 0], ["Ge", "4g", 0.2461, 0.7531, 0], ["O", "4g", 0.0717, 0.1387, 0], ["O", "4g", 0.0973, 0.5969, 0], ["O", "4g", 0.4328, 0.6359, 0], ["O", "8h", 0.2281, 0.8775, 0.2511]], "relaxed_in": "r²SCAN", "starting_structure": "a calculated one from the Alexandria database"}, "values": {"net_doping_per_cm3": [1e+18, 1e+19, 1e+20, 1e+21], "seebeck_coefficient_microvolt_per_K": {"300 K": [-381, -193, -58, null], "600 K": [-471, -276, -108, null], "900 K": [-524, -328, -148, null]}, "seebeck_coefficient_with_scattering_by_density_of_states_microvolt_per_K": {"300 K": [-336, -153, -37, null], "600 K": [-424, -232, -74, null], "900 K": [-476, -280, -106, null]}, "seebeck_coefficient_by_axis_microvolt_per_K": {"a": {"300 K": [-381, -193, -58, null], "600 K": [-471, -276, -108, null], "900 K": [-524, -328, -148, null]}, "b": {"300 K": [-381, null, null, null], "600 K": [null, null, -108, null], "900 K": [-524, -328, -148, null]}, "c": {"300 K": [null, null, null, null], "600 K": [null, null, null, null], "900 K": [null, null, -148, null]}}, "conductivity_over_relaxation_time_1e18_per_ohm_m_s": {"300 K": [null, null, 6.3, null], "600 K": [null, null, 6.2, null], "900 K": [0.063, 0.63, 6.1, null]}, "conductivity_over_relaxation_time_by_axis_1e18_per_ohm_m_s": {"a": {"300 K": [0.067, 0.67, 6.4, null], "600 K": [0.066, 0.66, 6.3, null], "900 K": [0.064, 0.64, 6.2, null]}, "b": {"300 K": [0.065, null, 6.2, null], "600 K": [null, null, 6.1, null], "900 K": [0.062, 0.62, 6.0, null]}, "c": {"300 K": [null, null, null, null], "600 K": [null, null, null, null], "900 K": [null, null, 6.1, null]}}, "fermi_level_above_the_conduction_band_bottom_eV": {"300 K": [-0.05, 0.02, 0.18, null], "600 K": [-0.15, -0.03, 0.17, null], "900 K": [-0.28, -0.09, 0.15, null]}, "conductivity_mass_in_electron_masses": {"300 K": [null, null, 0.45, null], "600 K": [null, null, 0.45, null], "900 K": [0.45, 0.45, 0.46, null]}, "seebeck_mass_in_electron_masses": {"300 K": [0.42, 0.42, 0.42, null], "600 K": [0.42, 0.42, 0.43, null], "900 K": [0.42, 0.42, 0.43, null]}, "highest_power_factor_over_relaxation_time_1e10_W_per_m_K2_s": {"300 K": null, "600 K": null, "900 K": 13}, "doping_at_that_power_factor_per_cm3": {"300 K": null, "600 K": null, "900 K": 1e+20}, "seebeck_coefficient_at_that_power_factor_microvolt_per_K": {"300 K": null, "600 K": null, "900 K": -135}, "gap_of_these_bands_eV": 5.7}, "ground_state": {"method": "r²SCAN", "program": "dft", "energy_above_hull_meV_per_atom": 22, "magnetic_order": "none"}, "notes_on_the_results": {"notes": ["The bands are r²SCAN's, corrected by a fit to HSE06's own levels at 36 k-points. Near the edges the fit misses a point that is left out of it by about 3 meV, on average.", "The bands have a gap of 5.70 eV, against a gap of 4.52 eV in r²SCAN with spin–orbit coupling.", "Within 0.3 eV of their bottom, the conduction bands have minima at Γ (one valley).", "The sums count the calculated bands' states within 1.2 eV of the band edges, with BoltzTraP2's limit on the Fermi function's argument (fd._FD_XMAX) set to 60. For the second set, our script finds the mean squared velocity at each energy in bins of 0.005 meV, on up to eight randomly shifted k-meshes.", "BoltzTraP2 interpolated the bands from 386 k-points that symmetry leaves distinct, and misses further points near the edges by about 1 meV. The crystal's lattice planes lie up to 8.0 Å apart, so each k-point near a band edge was put on a line of 12 across the zone, at right angles to those planes. As a check, the sums were repeated with lines of half as many, and with a Fourier series that is smoother from one line to the next, each time with other random shifts. That changes the given tables of Seebeck coefficients and conductivities by 5% or less, with a coefficient's size taken as at least 86 μV/K and at most 500. Any that it changes by over 5%, or doesn't give, is null, as is an axis's coefficient wherever its conductivity is. So is any mass or power factor that rests on one, or itself changes by over 10%, or whose best doping isn't settled.", "A Seebeck coefficient is also null where the Fermi level would lie over 0.5 eV beyond the gap, which wasn't calculated.", "The remaining notes are on the crystal's structure and ground state.", "The crystal lies 22 meV per atom above another structure of this formula, one built by analogy with a form of Al₂SiO₅, in space group P-1."]}, "run_times": {"this_property": ["r²SCAN+SOC single point with band energies, 9 runs (32 atoms, 24 k-points): from 18 s (bands at 6 k-points) to 13 min (bands at 70 k-points) on 16 vCPUs, summing to 25 min.", "Gaussian-process model of a hybrid's correction to the bands, 3 runs: 1 to 2 s each on 4 vCPUs (AMD EPYC), summing to 4 s.", "HSE06+SOC single point with band energies, 4 runs (32 atoms, 12 k-points, light settings): from 94 s (bands at 6 k-points) to 2.1 min (bands at 9 k-points) on 32 vCPUs (AMD EPYC), summing to 7.1 min.", "BoltzTraP2, band interpolation and Boltzmann transport, 3 runs (32 atoms, 16 bands): from 14 s to 18 s (both of those: 386 irreducible k-points) on 4 vCPUs (AMD EPYC), summing to 47 s.", "BoltzTraP2, band interpolation and search for valleys (32 atoms, 16 bands, 112 irreducible k-points): 3 s on 4 vCPUs (AMD EPYC).", "Together these used 11 vCPU-hours."]}}